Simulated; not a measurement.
{"formula": "La8As3Se5", "space_group": "R-3m", "property": "electric field gradients and quadrupole couplings", "method": {"name": "r²SCAN+rVV10", "program": "dft", "known_error": "In our tests on 74 crystals, 83 quadrupole couplings of various elements lay typically 10% from the measured ones, and within 25% four times in five, though small ones can be far off."}, "notes": ["The gradients are for atoms at rest. Vzz is the tensor's principal value of largest size. A coupling is the size of eQVzz/h, for the isotope's tabulated quadrupole moment Q (Stone, IAEA, INDC(NDS)-0833, 2021). A site's number counts its element's sites in the structure's order."], "values": {"sites": {"La1": {"Vzz_1e21_V_per_m2": 0.33, "asymmetry": 0.0, "isotope": "139La", "quadrupole_coupling_size_MHz": 1.65, "highest_NQR_line_MHz": 0.354}, "La2": {"Vzz_1e21_V_per_m2": 3.34, "asymmetry": 0.12, "isotope": "139La", "quadrupole_coupling_size_MHz": 16.7, "highest_NQR_line_MHz": 3.56}, "As": {"Vzz_1e21_V_per_m2": -0.9, "asymmetry": 0.7, "Vzz_axis": "at right angles to c", "isotope": "75As", "quadrupole_coupling_size_MHz": 6.77, "highest_NQR_line_MHz": 3.65}, "Se1": {"Vzz_1e21_V_per_m2": -1.02, "asymmetry": 0.0}, "Se2": {"Vzz_1e21_V_per_m2": 1.23, "asymmetry": 0.0}, "Se3": {"Vzz_1e21_V_per_m2": -1.07, "asymmetry": 0.54}}}, "structure": {"cell": {"a": 8.643, "c": 21.245}, "sites": [["La", "6c", 0, 0, 0.2471], ["La", "18h", 0.1646, 0.8354, 0.0856], ["As", "9d", 0.5, 0, 0.5], ["Se", "3a", 0, 0, 0], ["Se", "3b", 0, 0, 0.5], ["Se", "9e", 0.5, 0, 0]], "relaxed_in": "r²SCAN+rVV10", "starting_structure": "a guess, made by putting other elements into another crystal's structure, and relaxing or resizing it with learned potentials"}, "ground_state": {"method": "r²SCAN+rVV10", "program": "dft", "energy_above_hull_meV_per_atom": 1, "magnetic_order": "none"}, "notes_on_the_results": {"notes": ["By Löwdin's projections, As's p orbital along the axis of Vzz holds 1.31 electrons, and the two across it 1.31 each on average. These counts move charge from anions to cations, so they compare only between sites with like neighbours, and to about 0.03 electron. In our tests an imbalance of under 0.2 electron followed the gradient poorly.", "At La1, La2, Se1, Se2 and Se3, a coarser mesh of k-points may change the gradient by up to a quarter, or by 0.04 × 10²¹ V/m² where it is small."]}, "run_times": {"this_property": ["r²SCAN+rVV10 single point with electric field gradients, 2 runs (16 atoms): 14 s (432 k-points) and 15 s (6×6×6 k-mesh) on 16 vCPUs (AMD EPYC).", "r²SCAN+rVV10 single point (16 atoms, 6×6×6 k-mesh): 25 s on 16 vCPUs (AMD EPYC).", "Together these used 14 vCPU-minutes."]}}